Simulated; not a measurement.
{"formula": "IrSI", "space_group": "Pmmn", "property": "Bader charges", "method": {"name": "r²SCAN+rVV10, with Bader's analysis of the density", "program": "our DFT code", "known_error": "In our tests on over 100 crystals, our DFT code's and VASP's mean charges of an element differed by 0.01 e in the median, and by about 0.3 e at most, in perchlorates, where our DFT code's match a calculation with all the electrons."}, "notes": ["A Bader charge is not an oxidation state: in a salt it's usually smaller, and in an alloy it also counts how the atoms share the space.", "Our own script averages the atoms' charges, and gives any maximum of the density on a bond between two like atoms of a non-metal or metalloid to those atoms.", "The values leave out spin–orbit coupling.", "The remaining notes are on the crystal's structure and ground state.", "The ground state's two gaps alone don't show whether spin–orbit coupling has inverted the bands."], "caution": "The crystal's structure or ground state is in some doubt; see the notes after the results.", "structure": {"origin_choice": 2, "cell": {"a": 3.711, "b": 4.594, "c": 8.751}, "sites": [["Ir", "2a", 0.25, 0.25, 0.1161], ["S", "2b", 0.25, 0.75, 0.0535], ["I", "2b", 0.25, 0.75, 0.662]], "relaxed_in": "r²SCAN+rVV10", "starting_structure": "a calculated one from the Alexandria database"}, "values": {"mean_charges_e": {"Ir": 0.46, "S": -0.33, "I": -0.13}, "mean_basin_volumes_Å3": {"Ir": 16.9, "S": 17.8, "I": 39.8}}, "ground_state": {"method": "r²SCAN+rVV10", "program": "our DFT code", "energy_above_hull_meV_per_atom": 73, "magnetic_order": "none"}, "notes_on_the_results": {"notes": ["The remaining notes are on the crystal's structure and ground state.", "In r²SCAN+rVV10, a gap as narrow as this crystal's is often half the real one, or less."]}, "run_times": {"this_property": ["Our DFT code, r²SCAN+rVV10 single point with Bader charges (6 atoms, 252 k-points): 18 s on 4 vCPUs (Intel Xeon)."]}}